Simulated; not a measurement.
{"formula": "Sr9Sb3N2", "space_group": "P-3m1", "property": "optical response and colour of a metal", "method": {"name": "r²SCAN+rVV10", "program": "dft", "known_error": "In our tests on 21 metals, its reflectance near 633 nm missed the measured one by 4 percentage points in the median, but by 19 to 28 in copper, TiN and AuAl₂, and in an earlier test by 38 in VN."}, "notes": ["The spectrum is that of independent particles, without local fields or spin–orbit coupling. The free electrons' damping isn't calculated, but taken as 0.1 eV. The transitions between bands are smeared by 0.1 eV, and their lifetimes, which would smooth peaks and dips, are left out.", "A reflectance is a flat surface's at normal incidence, and the colour is that of its mirror reflection in daylight. They and ε are means over polarisations. The film is free-standing and has that mean ε, and the sunlight is AM1.5G. The sphere is far smaller than the wavelength, and a value for a range is a mean over photon energy. The dip is the lowest clear local minimum from 390 to 750 nm, and its place is only rough.", "The lowest plasmon is taken as the first energy at which ε₁ rises through zero with an ε₂ under 2, or under 5 if that zero is sharp. The strongest peak of energy loss can lie far higher. Over 8 eV ε₁ often grazes zero, so the plasmon can be many eV wide, and another zero could have counted. Its energy hasn't been tested against measurement."], "values": {"unscreened_plasma_energy_of_free_electrons_eV": 2.14, "polarisation_of_plasmon_and_onset": "none, as they are those of the mean ε", "lowest_plasmon_eV": 10.05, "interband_onset_eV": null, "reflectance_percent": {"450 nm": 32, "550 nm": 23, "633 nm": 16, "650 nm": 15}, "permittivity_at_633_nm": {"ε1": 5.0, "ε2": 1.5}, "dip_in_reflectance": {"wavelength_nm": 690, "reflectance_percent": 13}, "interband_ε2": {"0.5 eV": 14, "0.75 eV": 5.8, "1 eV": 5.3, "1.25 eV": 7.2, "1.5 eV": 6.7, "2 eV": 1.4, "3 eV": 8.8, "5 eV": 5.6}, "colour_CIELAB": {"L*": 54, "a*": -4, "b*": -15, "C*": 16}, "sunlight_absorbed_by_an_opaque_piece_percent": 72, "daylight_through_a_10_nm_film_percent": 74, "width_of_hyperbolic_range_eV": 0.0, "absorption_of_a_small_sphere_in_water_um2_per_um3": {"400 to 700 nm": 6.0, "700 to 1350 nm": 10}, "mean_interband_ε2_from_800_to_2500_nm": 6.9}, "structure": {"cell": {"a": 7.369, "c": 9.023}, "sites": [["Sr", "3e", 0.5, 0, 0], ["Sr", "6i", 0.1722, 0.8278, 0.3254], ["Sb", "1a", 0, 0, 0], ["Sb", "2d", "1/3", "2/3", 0.6662], ["N", "2d", "1/3", "2/3", 0.1688]], "relaxed_in": "r²SCAN+rVV10", "starting_structure": "a calculated one from the Alexandria database"}, "ground_state": {"method": "r²SCAN+rVV10", "program": "dft", "energy_above_hull_meV_per_atom": 56, "magnetic_order": "none"}, "notes_on_the_results": {"notes": ["The free electrons' plasma energy is 2.14 eV (2.2 across c and 2.1 along c). The mean ε₁ first rises through zero at 0.75 eV, but with an ε₂ of 6.9 that is too damped to count as a plasmon. The lowest zero that is sharp, or has little loss, is the plasmon at 10.05 eV.", "Up to 8 eV, the mean ε₂ of the transitions between bands has local peaks of 15 at 0.4 eV, 8.2 at 1.4 eV, 12 at 3.4 eV and 3.8 at 6.3 eV. It is already over 1 at 0.3 eV, the lowest energy that is looked at, so no onset is given. A clear window, in which it stays under 1 just above the plasmon, is looked for only where the plasmon lies under 5 eV.", "Between 0.5 and 5 eV, a small sphere of it in water absorbs with its most prominent peak at 1.59 eV, where its cross-section for each volume is 18 μm² per μm³ and ε is 0.72 + 4.7i for the polarisation that absorbs most. By 5 eV that cross-section has risen further, to 88. The sphere's plasmon needs ε₁ near −3.5 and a small ε₂.", "From 4.38 eV to 4.46 eV, ε₁ is negative for one polarisation and positive for another. But to count as hyperbolic it has to be larger in size than ε₂ in both, and no such range is 0.05 eV wide. Within that stretch it comes nearest at 4.44 eV, where ε is −0.31 + 8.7i across c and 0.41 + 9.4i along c."]}, "run_times": {"this_property": ["r²SCAN+rVV10 single point with independent-particle optics (14 atoms, 144 k-points, 233 bands, k·p interpolation between the k-points): 47 s on 16 vCPUs (AMD EPYC)."]}}